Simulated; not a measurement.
{"formula": "CsK2VBr8", "space_group": "P2/m", "property": "electric field gradients and quadrupole couplings", "method": {"name": "r²SCAN+rVV10", "program": "dft", "known_error": "In our tests on 74 crystals, none a known magnet or with a U, 83 quadrupole couplings lay typically 10% from the measured ones, but small ones can be far off, and in four salts with nearly degenerate d orbitals Fe's Mössbauer splittings were mostly 1.6 to 3 times too large."}, "notes": ["The gradients are for atoms at rest. Vzz is the tensor's principal value of largest size. A coupling is the size of eQVzz/h, for the isotope's tabulated quadrupole moment Q (Stone, IAEA, INDC(NDS)-0833, 2021). A site's number counts its element's sites in the structure's order.", "The gradients are those of the magnetic state, whose order, uneven filling of the orbitals or slight distortion can give a site a gradient or an asymmetry that the structure's symmetry forbids. Where it makes a site's atoms differ, the largest is given. An NQR line leaves out the hyperfine field of that order, which would split it.", "The remaining notes are on the crystal's structure and ground state.", "Without a U, r²SCAN+rVV10 can turn an insulating oxide or halide with moments into a metal.", "r²SCAN+rVV10 can give a metal moments that are too large, or that the real one lacks, and can choose the wrong order."], "caution": "Some of these results are doubtful; see the notes after them.", "structure": {"cell": {"a": 5.873, "b": 7.042, "c": 9.418, "beta": 107.37}, "sites": [["Cs", "1a", 0, 0, 0], ["K", "2n", 0.3411, 0.5, 0.6816], ["V", "1c", 0, 0, 0.5], ["Br", "2m", 0.3562, 0, 0.7281], ["Br", "2n", 0.2475, 0.5, 0.002], ["Br", "4o", 0.1758, 0.2475, 0.3772]], "relaxed_in": "r²SCAN+rVV10", "starting_structure": "a calculated one from the Alexandria database"}, "values": {"sites": {"Cs": {"Vzz_1e21_V_per_m2": 3.0, "asymmetry": 0.16, "isotope": "133Cs", "quadrupole_coupling_size_MHz": 0.249, "highest_NQR_line_MHz": 0.053}, "K": {"Vzz_1e21_V_per_m2": -1.01, "asymmetry": 0.25, "isotope": "39K", "quadrupole_coupling_size_MHz": 1.48, "highest_NQR_line_MHz": 0.745}, "V": {"Vzz_1e21_V_per_m2": 7.69, "asymmetry": 0.25, "isotope": "51V", "quadrupole_coupling_size_MHz": 9.67, "highest_NQR_line_MHz": 2.06}, "Br1": {"Vzz_1e21_V_per_m2": 23.8, "asymmetry": 0.31, "Vzz_axis": "towards a neighbouring V", "isotope": "79Br", "quadrupole_coupling_size_MHz": 178, "highest_NQR_line_MHz": 90.4}, "Br2": {"Vzz_1e21_V_per_m2": 58.4, "asymmetry": 0.0, "Vzz_axis": "along a (towards a neighbouring Br)", "isotope": "79Br", "quadrupole_coupling_size_MHz": 436, "highest_NQR_line_MHz": 218}, "Br3": {"Vzz_1e21_V_per_m2": 23.4, "asymmetry": 0.23, "Vzz_axis": "towards a neighbouring V", "isotope": "79Br", "quadrupole_coupling_size_MHz": 175, "highest_NQR_line_MHz": 88.2}}}, "ground_state": {"method": "r²SCAN+rVV10", "program": "dft", "energy_above_hull_meV_per_atom": 31, "magnetic_order": "ferromagnetic"}, "notes_on_the_results": {"notes": ["At Br2, a coarser mesh of k-points changes the gradient by 6%.", "By Löwdin's projections, Br1's p orbital along the axis of Vzz holds 1.67 electrons, and the two across it 1.88 each on average; Br2's p orbital along the axis of Vzz holds 1.42 electrons, and the two across it 1.93 each on average; Br3's p orbital along the axis of Vzz holds 1.68 electrons, and the two across it 1.87 each on average. These counts move charge from anions to cations, so they compare only between sites with like neighbours, and to about 0.03 electron. In our tests such counts followed large changes of a gradient, but not always those of about 10%.", "At Cs, K and V, a coarser mesh of k-points may change the gradient by up to a quarter, or by 0.04 × 10²¹ V/m² where it is small."]}, "run_times": {"this_property": ["r²SCAN+rVV10 single point with electric field gradients, 2 runs (12 atoms, spin-polarised): 58 s (240 k-points) and 4.0 min (528 k-points) on 16 vCPUs (Intel Xeon).", "r²SCAN+rVV10 single point (12 atoms, 240 k-points, spin-polarised): 69 s on 16 vCPUs (Intel Xeon).", "Together these used 99 vCPU-minutes."]}}